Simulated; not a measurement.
{"material": "amorphous Zr₀.₈Mg₀.₂O₁.₈ on 4H-SiC", "family": "amorphous insulators on GaN and silicon carbide", "design": {"channel": "4H-SiC", "host": "Zr", "guest": "Mg", "share": 0.2, "nitrogen": 0}, "what": "one cell of amorphous Zr₀.₈Mg₀.₂O₁.₈", "formula": "Mg7Zr28O63", "method": "Quenched from the melt with the learned potential PET-MAD, which also gave the vibrations, and relaxed with its cell in r²SCAN (our DFT code). The gap with vibrations is from one snapshot, so its difference from the gap at rest is noisy. A gap is at Γ. It passes over one filled level for every 20 anions, and up to as many empty ones that are spread over fewer than ten atoms. The optical permittivity is from r²SCAN in VASP.", "check_against_measurements": {"summary": "Barriers for holes were compared with 18 photoemission values from three groups, mostly of simple oxides on GaN. A change of insulator within one group's values was 0.63 eV off, against 1.03 eV for predicting no change, but among the metal oxides alone it was hardly better than predicting no change. Barriers for electrons failed the same check (1.6 eV off, no better than no change), and oxynitrides, the interface's own dipole and the other properties are unchecked.", "properties": {"barrier for holes": {"bar": "missed, with an error in a change of 0.63 eV, where 0.5 was allowed and predicting no change gives 1.03", "least_change_taken_as_resolved": "0.65 eV"}}, "failed": {"barrier for electrons": "an error in a change of 1.63 eV, against a bar of 0.50 and 1.60 for predicting no change"}}, "known_limit": "Against 12 measured cases on GaN and SiC, ten of this method's conduction edges were within about 0.8 eV, as often high as low. MgO's was about 3 eV too low, and that of an oxide of Al and Ti 1.5 eV too high. So a change in the barrier for electrons between insulators was no better than predicting none.", "caveats": ["By our own rule, a cell is partly crystallised if its cations' strongest Bragg peak is over half a perfect crystal's. Glassy ones have 0.15 to 0.4 of it, and some lie between.", "The hybrid's gaps of these glasses can miss those of real films by about 2 eV either way. Silica's is 9.9 eV against a measured 8.9 (Afanas'ev and Stesmans, 2000), and MgO's barriers on GaN are 2.3 eV for holes and 0.1 for electrons, against a measured 1.2 and 2.8 (Supardan and colleagues, 2019)."], "quench_ps": 14.1, "partly_crystallised": false, "density_g_cm3": 5.066, "optical_permittivity_zz": 4.328, "gap_ev": {"r2scan": 4.085, "hse06": 5.145, "dielectric_dependent_pbe0": 5.735, "dielectric_dependent_pbe0_with_vibrations": 5.481}, "cations": {"Mg": {"anions_around": 4.857, "median_bond_angstrom": 2.035}, "Zr": {"anions_around": 6.571, "median_bond_angstrom": 2.134}}, "largest_force_left_ev_angstrom": 0.02, "structure_from_learned_potential": {"lattice_angstrom": [[10.705, 0.0, 0.0], [0.0, 10.705, 0.0], [0.0, 0.0, 10.705]], "sites_fractional": [["O", 0.9179, 0.9403, 0.9252], ["Zr", 0.4832, 0.0017, 0.2609], ["O", 0.1589, 0.0171, 0.954], ["O", 0.6196, 0.2768, 0.9313], ["Zr", 0.4997, 0.4392, 0.9999], ["Zr", 0.1998, 0.1716, 0.2882], ["O", 0.5774, 0.7686, 0.6514], ["Zr", 0.2385, 0.6436, 0.7997], ["O", 0.6959, 0.9768, 0.6209], ["O", 0.2017, 0.9301, 0.701], ["Zr", 0.6972, 0.1075, 0.4803], ["O", 0.0718, 0.661, 0.7007], ["O", 0.8479, 0.1121, 0.1197], ["O", 0.0334, 0.1313, 0.687], ["O", 0.4056, 0.0593, 0.8483], ["Zr", 0.4368, 0.4065, 0.2847], ["Zr", 0.762, 0.9627, 0.0419], ["Zr", 0.2013, 0.8756, 0.0792], ["O", 0.6986, 0.4814, 0.6378], ["Zr", 0.5352, 0.9444, 0.7487], ["O", 0.2915, 0.2305, 0.6673], ["O", 0.3351, 0.041, 0.3815], ["Zr", 0.8257, 0.5143, 0.9882], ["Mg", 0.9442, 0.6954, 0.1701], ["O", 0.8039, 0.6857, 0.762], ["O", 0.3396, 0.79, 0.4707], ["O", 0.5535, 0.4736, 0.4188], ["O", 0.3371, 0.5659, 0.362], ["O", 0.5123, 0.8009, 0.8743], ["Zr", 0.2341, 0.9296, 0.518], ["O", 0.887, 0.1786, 0.8857], ["O", 0.5708, 0.2171, 0.6228], ["Mg", 0.0448, 0.6574, 0.5042], ["O", 0.6645, 0.8081, 0.0904], ["O", 0.6018, 0.0732, 0.1093], ["O", 0.6512, 0.5527, 0.9367], ["O", 0.8016, 0.6096, 0.265], ["O", 0.3892, 0.9319, 0.0901], ["O", 0.5153, 0.5666, 0.1477], ["Zr", 0.7033, 0.7893, 0.2867], ["Zr", 0.4542, 0.6549, 0.4828], ["Zr", 0.2028, 0.5988, 0.2276], ["Mg", 0.7103, 0.2405, 0.1015], ["O", 0.06, 0.5548, 0.3508], ["O", 0.0801, 0.2984, 0.3728], ["O", 0.8428, 0.3614, 0.3969], ["Zr", 0.9795, 0.9421, 0.3433], ["O", 0.5047, 0.8056, 0.2641], ["Zr", 0.4825, 0.7382, 0.0697], ["Zr", 0.5545, 0.6274, 0.7809], ["O", 0.0997, 0.7758, 0.2083], ["O", 0.1125, 0.0739, 0.4402], ["O", 0.1231, 0.2431, 0.8976], ["O", 0.9965, 0.3846, 0.6244], ["O", 0.1015, 0.0209, 0.1917], ["O", 0.0526, 0.5182, 0.1144], ["O", 0.3002, 0.7133, 0.1124], ["Zr", 0.6674, 0.3279, 0.744], ["Mg", 0.1871, 0.379, 0.015], ["O", 0.3854, 0.6141, 0.6641], ["O", 0.3263, 0.2911, 0.3901], ["O", 0.8294, 0.3824, 0.1201], ["Mg", 0.9924, 0.3012, 0.7877], ["O", 0.5496, 0.1734, 0.3814], ["O", 0.0871, 0.2672, 0.1428], ["O", 0.839, 0.8417, 0.426], ["O", 0.8646, 0.8707, 0.1943], ["Mg", 0.3313, 0.3683, 0.7768], ["Zr", 0.4123, 0.1796, 0.5242], ["O", 0.4228, 0.0047, 0.6011], ["O", 0.9141, 0.885, 0.6825], ["O", 0.5434, 0.323, 0.1496], ["O", 0.9057, 0.6815, 0.9905], ["O", 0.8682, 0.6217, 0.5298], ["Zr", 0.9827, 0.2323, 0.5219], ["O", 0.8568, 0.4218, 0.8339], ["Zr", 0.8505, 0.0509, 0.7531], ["O", 0.8737, 0.0971, 0.4149], ["Zr", 0.2101, 0.0954, 0.7847], ["O", 0.2967, 0.4437, 0.1531], ["O", 0.5063, 0.4296, 0.7816], ["O", 0.3519, 0.1528, 0.167], ["O", 0.6444, 0.6946, 0.447], ["O", 0.1986, 0.4775, 0.8462], ["Zr", 0.9759, 0.4044, 0.254], ["Zr", 0.9677, 0.7736, 0.832], ["Zr", 0.7409, 0.5153, 0.4307], ["Zr", 0.017, 0.1313, 0.0246], ["O", 0.6835, 0.0064, 0.8596], ["Mg", 0.8863, 0.5251, 0.6832], ["O", 0.4101, 0.6027, 0.918], ["O", 0.0852, 0.8302, 0.4557], ["O", 0.6512, 0.9679, 0.3505], ["O", 0.3637, 0.3067, 0.9503], ["Zr", 0.768, 0.7824, 0.5933], ["O", 0.804, 0.2042, 0.6347], ["Zr", 0.4534, 0.1473, 0.0086], ["O", 0.1496, 0.7653, 0.9186]]}, "structure_after_r2scan": {"lattice_angstrom": [[10.715, 0.149, -0.094], [0.149, 10.724, -0.332], [-0.094, -0.332, 10.66]], "sites_fractional": [["O", 0.9142, 0.9343, 0.9206], ["Zr", 0.491, 0.0245, 0.2583], ["O", 0.152, 0.021, 0.9534], ["O", 0.6083, 0.276, 0.9428], ["Zr", 0.4905, 0.4559, 0.0189], ["Zr", 0.2009, 0.1669, 0.2982], ["O", 0.5747, 0.7556, 0.6396], ["Zr", 0.2392, 0.641, 0.8026], ["O", 0.6923, 0.97, 0.6153], ["O", 0.2157, 0.9183, 0.6912], ["Zr", 0.6952, 0.109, 0.4896], ["O", 0.0745, 0.6588, 0.6974], ["O", 0.854, 0.1183, 0.1243], ["O", 0.0296, 0.1171, 0.6907], ["O", 0.4039, 0.0587, 0.8445], ["Zr", 0.4336, 0.3735, 0.2991], ["Zr", 0.7673, 0.9698, 0.0406], ["Zr", 0.1973, 0.8827, 0.0822], ["O", 0.6643, 0.487, 0.6653], ["Zr", 0.5346, 0.939, 0.7453], ["O", 0.2793, 0.2148, 0.6744], ["O", 0.3375, 0.0367, 0.3771], ["Zr", 0.8159, 0.5159, 0.9963], ["Mg", 0.9608, 0.6953, 0.1551], ["O", 0.8022, 0.683, 0.7491], ["O", 0.3344, 0.7658, 0.4267], ["O", 0.5598, 0.4703, 0.4177], ["O", 0.3387, 0.5338, 0.3785], ["O", 0.5139, 0.8032, 0.8652], ["Zr", 0.2443, 0.9147, 0.5061], ["O", 0.8849, 0.1742, 0.8904], ["O", 0.5635, 0.2062, 0.639], ["Mg", 0.0327, 0.6565, 0.5118], ["O", 0.6684, 0.8188, 0.0743], ["O", 0.6058, 0.0865, 0.1102], ["O", 0.644, 0.5411, 0.9305], ["O", 0.8083, 0.6096, 0.2241], ["O", 0.3788, 0.9583, 0.0841], ["O", 0.5397, 0.6061, 0.141], ["Zr", 0.7014, 0.7982, 0.2695], ["Zr", 0.4585, 0.6432, 0.4846], ["Zr", 0.2235, 0.6146, 0.2475], ["Mg", 0.7202, 0.252, 0.1073], ["O", 0.0756, 0.5567, 0.3606], ["O", 0.0725, 0.2863, 0.3821], ["O", 0.8403, 0.3705, 0.3623], ["Zr", 0.9824, 0.9291, 0.3451], ["O", 0.5102, 0.8373, 0.2474], ["Zr", 0.4812, 0.7594, 0.0599], ["Zr", 0.549, 0.6164, 0.776], ["O", 0.1001, 0.79, 0.2207], ["O", 0.1173, 0.061, 0.443], ["O", 0.1178, 0.25, 0.9019], ["O", 0.9823, 0.3733, 0.6297], ["O", 0.0997, 0.0296, 0.19], ["O", 0.0842, 0.5285, 0.1285], ["O", 0.3047, 0.7313, 0.128], ["Zr", 0.652, 0.3317, 0.7633], ["Mg", 0.1912, 0.3914, 0.0246], ["O", 0.381, 0.6189, 0.6617], ["O", 0.3162, 0.2846, 0.4164], ["O", 0.8647, 0.3749, 0.1028], ["Mg", 0.9783, 0.2979, 0.7946], ["O", 0.545, 0.1856, 0.392], ["O", 0.1123, 0.2753, 0.1521], ["O", 0.8422, 0.8272, 0.4171], ["O", 0.867, 0.872, 0.1878], ["Mg", 0.3168, 0.3531, 0.7917], ["Zr", 0.406, 0.1701, 0.5377], ["O", 0.4251, 0.9898, 0.5903], ["O", 0.9086, 0.8739, 0.6767], ["O", 0.5731, 0.3587, 0.1694], ["O", 0.9151, 0.6652, 0.9781], ["O", 0.8497, 0.6011, 0.5144], ["Zr", 0.986, 0.2142, 0.5297], ["O", 0.8384, 0.4165, 0.8341], ["Zr", 0.8456, 0.0432, 0.7536], ["O", 0.8728, 0.0909, 0.4238], ["Zr", 0.2021, 0.0829, 0.786], ["O", 0.3297, 0.4611, 0.1524], ["O", 0.4828, 0.4236, 0.7943], ["O", 0.3732, 0.1872, 0.1886], ["O", 0.6374, 0.6987, 0.4192], ["O", 0.1984, 0.4812, 0.8536], ["Zr", 0.997, 0.409, 0.2585], ["Zr", 0.9629, 0.7643, 0.8246], ["Zr", 0.7344, 0.5211, 0.3744], ["Zr", 0.0188, 0.1458, 0.0306], ["O", 0.681, 0.0066, 0.8576], ["Mg", 0.854, 0.5081, 0.6726], ["O", 0.4054, 0.6161, 0.9232], ["O", 0.0843, 0.8234, 0.4646], ["O", 0.6618, 0.98, 0.3444], ["O", 0.3599, 0.3071, 0.9643], ["Zr", 0.7612, 0.7735, 0.5819], ["O", 0.8005, 0.2001, 0.642], ["Zr", 0.4546, 0.1519, 0.0058], ["O", 0.147, 0.7688, 0.9221]]}, "run_times": ["r²SCAN and HSE06 on the channel's crystal in our DFT code (8 atoms): 8 s on 16 vCPUs (Intel Xeon).", "melt, quench and vibrations of the glass with PET-MAD, 6 runs (98 atoms): 1,348 to 2,539 s each on 4 vCPUs (AMD EPYC).", "r²SCAN relaxation of the glass in our DFT code, 6 runs (98 atoms): 128 to 372 s each on 16 vCPUs (AMD EPYC, Intel Xeon).", "levels of the glass in our DFT code, once with HSE06 and twice with dielectric-dependent PBE0, 6 runs (98 atoms): 221 to 658 s each on 16 vCPUs (AMD EPYC, Intel Xeon).", "melt and quench of the insulator on the channel with PET-MAD, 10 runs (278 atoms): 1,064 to 1,774 s each on 16 vCPUs (AMD EPYC).", "r²SCAN relaxation of the stack in our DFT code, 10 runs (374 atoms): 166 to 396 s each on 16 vCPUs (AMD EPYC, Intel Xeon)."]}